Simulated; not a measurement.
{"formula": "CuAlSeS", "space_group": "I2_12_12_1", "property": "Pockels effect", "method": {"name": "r²SCAN perturbation theory for χ⁽²⁾, the Raman tensors, the Born charges and the vibrations at Γ, in a clamped cell at 0 K and at low optical frequency", "program": "The DFT code for χ⁽²⁾, the Raman tensors and the refractive indices for the vibrations, the Born charges and the clamped permittivity for the crystal's structure, with our own scripts for combining those by Veithen, Gonze and Ghosez's formula", "known_error": "In our tests on ten bulk crystals with gaps over 1.5 eV in r²SCAN, a main entry was typically 16% from the measured one and 0.6 to 1.3 times it, but three or four times off against films of AlN and GaN, and other entries were rougher."}, "notes": ["r is in Voigt's notation, with x, y and z along a, b and c. Symmetry gives the entries that aren't listed, and all change sign in the inverted crystal.", "Each largest value is over all polarisations of the light and directions of the field. The field's sense, which isn't given, is the one that makes r positive, and its parts' signs follow that.", "A field E changes the refractive index n by −n³rE/2.", "Copper's filled 3d levels lie too high in r²SCAN, which often makes the gap far too narrow, so the electrons' response may be several times too large.", "The remaining notes are on the crystal's structure and ground state.", "r²SCAN puts Cu's and Ag's filled d levels too high, so such a compound's gap is typically 0.6 to 1.1 eV too narrow, and can close."], "values": {"largest_r_pm_per_V": 0.44, "largest_n3r_pm_per_V": 7.2, "largest_n3r_over_the_permittivity_along_the_field_pm_per_V": 0.86, "of_the_largest_r": {"light_polarised": "at θ = 51° from z and φ = 47° from x", "field": "at θ = 63° from z and φ = 42° from x", "electrons_part_pm_per_V": -0.26, "ions_part_pm_per_V": 0.7, "clamped_permittivity_along_the_field": 8.38, "vibrations_that_give_most": [{"frequency_cm-1": 183, "part_pm_per_V": 0.21, "kinetic_energy": "65% on Se and 33% on Cu"}, {"frequency_cm-1": 275, "part_pm_per_V": 0.13, "kinetic_energy": "85% on S"}, {"frequency_cm-1": 265, "part_pm_per_V": 0.12, "kinetic_energy": "82% on S and 16% on Cu"}]}, "r_pm_per_V": {"r41": 0.4, "r52": 0.39, "r63": 0.33}, "electrons_parts_pm_per_V": {"r41": -0.23, "r52": -0.23, "r63": -0.23}, "ions_parts_pm_per_V": {"r41": 0.63, "r52": 0.62, "r63": 0.56}, "refractive_indices_for_light_polarised": {"along a": 2.551, "along b": 2.55, "along c": 2.542}}, "structure": {"cell": {"a": 5.447, "b": 5.436, "c": 10.765}, "sites": [["Cu", "4c", 0, 0.25, 0.1395], ["Al", "4c", 0, 0.25, 0.6297], ["Se", "4b", 0.25, 0.4978, 0], ["S", "4a", 0.2614, 0, 0.25]], "relaxed_in": "r²SCAN", "starting_structure": "a calculated one from the Materials Project"}, "ground_state": {"method": "r²SCAN", "program": "dft", "energy_above_hull_meV_per_atom": 9, "magnetic_order": "none"}, "notes_on_the_results": {"notes": ["The electrons' response keeps r²SCAN's own gap, which is about 1.8 eV on its k-mesh, though a mesh can miss the band edges. The cell is clamped, as above its acoustic resonances, so the part that a piezoelectric strain adds is left out.", "The product n³r is largest for about the same light and field as r.", "The ratio of n³r to the clamped permittivity along the field is largest for about the same light and field as r.", "The structure was relaxed with older ones. The vibrations and the Born charges have the older ones too."]}, "run_times": {"this_property": ["r²SCAN DFPT Γ-point phonons, permittivity and Born charges with their ground state (8 atoms, 96 k-points, further k-points of its own for the field's response): 32 s on 16 vCPUs (AMD EPYC).", "r²SCAN DFPT Raman tensors and χ⁽²⁾ with their ground state (8 atoms, 5×5×5 k-mesh, further k-points of its own for the field's response): 6.9 min on 16 vCPUs (Intel Xeon).", "Together these used 2.0 vCPU-hours."]}}